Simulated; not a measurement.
{"formula": "Ta2W3", "space_group": "P4/mmm", "property": "plasma frequency and Fermi velocity", "method": {"name": "r²SCAN", "program": "The DFT code and BoltzTraP2 26.3.1", "known_error": "In our tests on 28 metals, its plasma frequencies missed the measured ones by 13% in the median and were mostly too high, most of all in the magnets Fe and FeSn, at 1.7 and 2.6 times the measured."}, "notes": ["BoltzTraP2 interpolated the bands from 814 irreducible k-points. The sums over the Fermi surface are at 300 K, without spin–orbit coupling. The plasma frequency is Drude's, unscreened. All electrons are taken to have one mean free path λ, which isn't calculated. Correlations that make electrons heavier are left out."], "caution": "The crystal's structure or ground state is in some doubt; see the notes after the results.", "values": {"plasma_frequency_eV": 7.06, "rms_fermi_velocity_1e5_m_per_s": 7.91, "resistivity_times_mean_free_path_1e-16_ohm_m2": 8.67, "lowest_plasma_frequency_eV": 6.33, "highest_plasma_frequency_eV": 7.39, "resistivity_times_mean_free_path_along_best_axis_1e-16_ohm_m2": 7.77, "resistivity_times_mean_free_path_along_worst_axis_1e-16_ohm_m2": 11.3}, "structure": {"cell": {"a": 3.213, "c": 16.07}, "sites": [["Ta", "2g", 0, 0, 0.1986], ["Ta", "2g", 0, 0, 0.3994], ["W", "1a", 0, 0, 0], ["W", "1d", 0.5, 0.5, 0.5], ["W", "2h", 0.5, 0.5, 0.0967], ["W", "2h", 0.5, 0.5, 0.2984]], "relaxed_in": "r²SCAN", "starting_structure": "a calculated one from the Alexandria database"}, "ground_state": {"method": "r²SCAN", "program": "dft", "energy_above_hull_meV_per_atom": 16, "magnetic_order": "none"}, "notes_on_the_results": {"notes": ["The plasma frequency is 7.39 eV in the ab plane and 6.33 along c, with a root mean square of 7.06. On their own k-mesh, these sums have 0.50 states per eV and atom at the Fermi level.", "The resistivity times λ is 7.77 × 10⁻¹⁶ Ω m² in the ab plane and 11.3 along c, with a harmonic mean of 8.67.", "The remaining notes are on the crystal's structure and ground state.", "The crystal lies 16 meV per atom above another structure of this formula, one from our own calculations in space group I4/mmm."]}, "run_times": {"this_property": ["r²SCAN single point with band energies (10 atoms, 288 k-points, bands at 57 k-points): 18 s on 4 vCPUs (AMD EPYC).", "r²SCAN single point with band energies, 6 runs (10 atoms, 288 k-points): from 9 s (bands at 132 k-points) to 36 s (bands at 814 k-points) on 16 vCPUs (AMD EPYC), summing to 1.7 min.", "BoltzTraP2, band interpolation and Boltzmann transport, 4 runs (10 atoms, 13 bands): from 12 s (57 irreducible k-points) to 22 s (814 irreducible k-points) on 4 vCPUs (AMD EPYC), summing to 61 s.", "Together these used 32 vCPU-minutes."]}}